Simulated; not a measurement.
{"formula": "BaAu2P4", "space_group": "Fddd", "property": "vacancy", "of": {"defect": "Ba vacancy", "charge": 0}, "method": {"name": "r²SCAN supercell, relaxed in a fixed cell", "program": "dft", "known_error": "In 25 pure metals the vacancy's energy was 0.3 eV from the measured one on average and up to 1.1 eV off, and five vacancies other than O's in compounds with a gap were 0.2 to 1.1 eV too low; no alloy or metallic compound was checked, and of magnetic compounds only two oxides, whose O vacancies were 0.3 and 0.9 eV too high."}, "notes": ["It is in a supercell of 70 atoms that repeats every 10.7 Å.", "In the compound the chemical potential of Ba is at most its element's, and wherever it is lower, the vacancy costs less by as much.", "This functional tends to spread holes that may really be localised, with a distortion and a deep level, and no starting structure was made to localise a single one.", "Only the neutral defect was calculated, though in a crystal with a gap a charged one may cost less.", "The values leave out spin–orbit coupling."], "caution": "Some of these results are doubtful; see the notes after them.", "structure": {"origin_choice": 2, "cell": {"a": 6.456, "b": 9.061, "c": 22.313}, "sites": [["Ba", "8a", 0.125, 0.125, 0.125], ["Au", "16g", 0.125, 0.125, 0.2892], ["P", "32h", 0.0638, 0.0116, 0.546]], "relaxed_in": "r²SCAN", "starting_structure": "a measured one from the Crystallography Open Database"}, "values": {"formation_energy_with_its_atom_put_in_its_element_eV": 4.15, "the_same_with_no_atom_moved_eV": 4.31, "element_as": "bcc Ba (space group Im-3m)", "change_of_net_moment_muB": 0.0}, "ground_state": {"method": "r²SCAN", "program": "dft", "energy_above_hull_meV_per_atom": 0, "magnetic_order": "none"}, "notes_on_the_results": {"notes": ["Relaxing moves the nearest atoms: 6 Au by 0.02 to 0.12 Å inwards; 8 P by 0.01 Å outwards on average.", "The crystal's gap in r²SCAN is 0.46 eV, and the vacancy leaves 2.0 holes in the valence band or near it. Electrons or holes crowd the band of so small a cell, and an estimate of that, 0.43 eV, has been taken off the energy. Even so, the vacancy's energy can lie 0.5 eV from a lone one's.", "A learned potential (PET-OMat) gave DFT its first guess, and found no other low minimum by pushing the atoms around this vacancy. Four further starting structures for DFT had a new bond between two of the vacancy's anions. Those gave no clearly lower form.", "The remaining notes are on the crystal's structure and ground state.", "In r²SCAN, a gap as narrow as this crystal's is often half the real one, or less."]}, "run_times": {"this_property": ["The learned potential PET-OMat, relaxations of a supercell with a vacancy (69 atoms, 1 defect position): 32 s on 16 vCPUs (AMD EPYC).", "r²SCAN relaxation in a fixed cell, 6 runs (8 k-points): from 50 s (69 atoms, 5 steps) to 75 s (69 atoms, 8 steps) on 16 vCPUs (AMD EPYC), summing to 5.8 min.", "r²SCAN single point, 13 runs: from 22 s (14 atoms, 150 k-points) to 96 s (69 atoms, 30 k-points) on 16 vCPUs (AMD EPYC), summing to 14 min.", "r²SCAN single point (14 atoms, 40 k-points): 13 s on 4 vCPUs (AMD EPYC).", "Together these used 5.5 vCPU-hours.", "Its runs, timed or not, include those on the perfect crystal, but not any shared ones behind its element's energy."]}}